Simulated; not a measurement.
{"formula": "BaGe(IO3)6", "space_group": "R3", "property": "relaxed structure and formation energy", "method": {"name": "r²SCAN", "program": "our DFT code", "known_error": "On oxides and halides in our tests, it missed measured formation enthalpies by 0.07 eV per atom and volumes by 1% on average. Its competing phases and elements may have used any of our builds. Put on one zero, their energies agreed within 0.13 meV per atom in nine of ten, but about one magnetic run in fifty ended in another state."}, "notes": ["A learned potential took the relaxation's first steps, and DFT finished it. No distortion of lower symmetry was looked for, except any that an order of spins or orbitals brings, so the crystal may be unstable against one.", "The values with spin–orbit coupling rest on a further run, with no atom moved. All the others leave it out. In our tests on six compounds, our DFT code and VASP differed by 0.01 eV per atom on average in the coupling's effect on the formation energy.", "The hull is built from a list of measured and predicted phases of these elements, in the same method. Most of those were relaxed by a learned potential and then loosely by DFT, which in a few left the potential's cell as it was.", "A label such as I1 counts that element's sites, in the structure's order.", "The formation energy is relative to bcc Ba, diamond Ge, solid I₂ and O₂ molecules.", "Our list of phases has no other structure of this formula, so none was compared.", "The gap in r²SCAN is typically 20 to 30% too narrow, by our tests."], "structure": {"cell": {"a": 11.196, "c": 11.206}, "sites": [["Ba", "3a", 0, 0, -0.0109], ["Ge", "3a", 0, 0, 0.3416], ["I", "9b", 0.022, 0.6093, 0.1121], ["I", "9b", 0.0749, 0.3567, 0.897], ["O", "9b", 0.0539, 0.4818, 0.7006], ["O", "9b", 0.0636, 0.525, 0.4603], ["O", "9b", 0.0739, 0.1579, 0.4381], ["O", "9b", 0.1451, 0.762, 0.307], ["O", "9b", 0.1533, 0.0748, 0.2333], ["O", "9b", 0.1957, 0.7966, 0.5529]], "relaxed_in": "r²SCAN", "before_relaxation": {"source": "a guess, made by putting other elements into another crystal's structure, and relaxing or resizing it with learned potentials", "space_group": "R3", "cell": {"a": 11.159, "c": 11.205}, "sites": [["Ba", "3a", 0, 0, 0], ["Ge", "3a", 0, 0, 0.3447], ["I", "9b", 0.0197, 0.6081, 0.1119], ["I", "9b", 0.0745, 0.3559, 0.8968], ["O", "9b", 0.0556, 0.484, 0.7013], ["O", "9b", 0.0621, 0.5253, 0.4566], ["O", "9b", 0.0714, 0.1592, 0.4398], ["O", "9b", 0.1459, 0.7616, 0.3044], ["O", "9b", 0.1527, 0.0761, 0.2346], ["O", "9b", 0.1996, 0.7966, 0.553]]}}, "values": {"formation_energy_eV_per_atom": -0.72, "energy_above_hull_meV_per_atom": 3, "cohesive_energy_eV_per_atom": 3.2, "band_gap_eV": 3.6, "gap_is_direct": false, "least_direct_gap_eV": 3.69, "density_g_per_cm3": 5.16, "volume_Å3_per_atom": 15.6, "magnetic_order": "none", "formation_energy_with_spin_orbit_eV_per_atom": -0.706, "band_gap_with_spin_orbit_eV": 3.54, "least_direct_gap_with_spin_orbit_eV": 3.63, "dimensions_of_bonding": 3, "is_polar": true, "nearest_neighbours_Å": {"I–O": 1.8, "Ge–O": 1.88, "Ba–O": 2.8}, "neighbours": {"Ba": "12 O at 2.80 to 3.41 Å", "Ge": "6 O (3 at 1.88 and 3 at 1.92 Å) [GeO₆ octahedron, angles 84 to 94°]", "I1": "3 O (1 at 1.80, 1 at 1.81 and 1 at 1.89 Å) [IO₃ trigonal pyramid]", "I2": "4 O (3 at 1.80 to 1.90 and 1 at 2.47 Å) [IO₃ trigonal pyramid]", "O1": "1 I at 1.83 Å and 1 Ba at 2.80 Å", "O2": "1 I at 1.80 Å and 1 Ba at 3.41 Å", "O3": "1 Ge at 1.88 Å and 1 I at 1.89 Å (Ge–O–I 131°)", "O4": "1 I at 1.80 Å", "O5": "1 I at 1.90 Å, 1 Ge at 1.92 Å (I–O–Ge 130°) and 1 Ba at 3.11 Å", "O6": "2 I at 1.81 and 2.47 Å (126° apart) and 1 Ba at 2.84 Å"}, "shortest_distances_of_other_pairs_Å": {"Ba–I": 3.79, "Ba–Ge": 3.95}, "lowest_mixture_of_other_formulas": [{"formula": "I2O5", "space_group": "P2_1/c", "share_of_atoms": 0.538, "formation_energy_eV_per_atom": -0.221, "structure_is_from": "the Materials Project"}, {"formula": "Ba(IO3)2", "space_group": "C2/c", "share_of_atoms": 0.346, "formation_energy_eV_per_atom": -1.139, "structure_is_from": "the Materials Project"}, {"formula": "GeO2", "space_group": "P4_2/mnm", "share_of_atoms": 0.115, "formation_energy_eV_per_atom": -1.818, "structure_is_from": "the Materials Project"}], "energy_above_that_mixture_meV_per_atom": 3}, "notes_on_the_results": {"notes": ["Through its 12 O, Ba shares faces with 1 Ge and 3 I, and corners with 6 I. Through its 6 O, Ge shares a face with 1 Ba, and corners with 6 I. Through its 3 O, I1 shares corners with 1 Ba, 1 Ge and 1 I (I–O–I 126°). Through its 4 O, I2 shares a face with 1 Ba, and corners with 1 Ba, 1 Ge and 1 I (I–O–I 126°).", "No moments survive from a start with parallel spins.", "The band gap is indirect, from a point near k = (0.2, 0.32, 0.06) to the zone-boundary point k = (0, 1, 0.5). The least direct gap lies at the zone-boundary point k = (0, 1, 0.5). Here k is in the reciprocal axes of the conventional cell."]}, "run_times": {"relaxation_and_ground_state": ["The learned potential PET-MAD, first guess at the structure, which DFT may not use (26 atoms): 24 s on 4 vCPUs (Intel Xeon).", "Our DFT code, r²SCAN single point, 2 runs (26 atoms, 3×3×3 k-mesh): 28 s and 51 s (spin-polarised) on 4 vCPUs (Intel Xeon).", "Our DFT code, r²SCAN single point (26 atoms, 5×5×5 k-mesh): 20 s on 16 vCPUs (Intel Xeon).", "Our DFT code, r²SCAN relaxation (26 atoms, 3×3×3 k-mesh, 8 steps): 8 s on 16 vCPUs (AMD EPYC).", "Our DFT code, r²SCAN single point with band energies, 2 runs (26 atoms, 3×3×3 k-mesh): 29 s (bands at 41 k-points) and 38 s (bands at 52 k-points) on 16 vCPUs (Intel Xeon).", "Our DFT code, r²SCAN+SOC single point with band energies (26 atoms, 3×3×3 k-mesh, bands at 9 k-points): 36 s on 16 vCPUs (Intel Xeon).", "Together these used 42 vCPU-minutes."]}}